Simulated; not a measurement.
{"formula": "Mg2Ni", "space_group": "I4/mcm", "property": "relaxed structure and formation energy", "method": {"name": "r²SCAN", "program": "dft", "known_error": "On alloys and other crystals with few anions or none in our tests, it missed measured formation enthalpies by 0.05 eV per atom and volumes by 1.5% on average. Its competing phases and elements may have used any of our builds. Put on one zero, their energies agreed within 0.13 meV per atom in nine of ten, but about one magnetic run in fifty ended in another state."}, "notes": ["A learned potential took the relaxation's first steps, and DFT finished it. No distortion of lower symmetry was looked for, except any that an order of spins or orbitals brings, so the crystal may be unstable against one.", "The hull is built from a list of measured and predicted phases of these elements, in the same method. Most of those were relaxed by a learned potential and then loosely by DFT, which in a few left the potential's cell as it was.", "In our tests the cohesive energies of 22 transition metals missed by 0.4 eV per atom on average, and a compound carries its elements' errors in proportion.", "The states at the Fermi level are averaged over about 0.1 eV.", "The formation energy is relative to hcp Mg and ferromagnetic fcc Ni.", "The relaxed crystal is itself among the listed phases, one from the Materials Project."], "values": {"formation_energy_eV_per_atom": -0.118, "energy_above_hull_meV_per_atom": 0, "cohesive_energy_eV_per_atom": 2.81, "band_gap_eV": 0.0, "states_at_fermi_level_per_eV_per_atom": 0.32, "unenhanced_sommerfeld_coefficient_mJ_per_K2_per_mol_of_atoms": 0.76, "density_g_per_cm3": 3.54, "volume_Å3_per_atom": 16.8, "magnetic_order": "none", "dimensions_of_bonding": 3, "is_polar": false, "nearest_neighbours_Å": {"Mg–Ni": 2.63}, "neighbours": {"Mg": "4 Ni at 2.63 Å and 7 Mg (2 at 2.94, 1 at 3.08 and 4 at 3.22 Å)", "Ni": "8 Mg at 2.63 Å and 2 Ni at 2.64 Å"}, "lowest_mixture_of_other_formulas": [{"formula": "MgNi", "space_group": "Fd-3m", "share_of_atoms": 0.667, "formation_energy_eV_per_atom": -0.138, "structure_is_by_analogy": true}, {"formula": "Mg", "share_of_atoms": 0.333}], "energy_above_that_mixture_meV_per_atom": -26}, "measured": ["Measured on Mg2Ni (hexagonal, P6222): density 3.43 g/cm³ (calculated from unit cell).", "Measured on Mg2Ni (Mg2Ni type, P6222): density 3.46 g/cm³.", "Measured on Mg2Ni (P6222): formation enthalpy -39.57 kJ/mol (calorimetry).", "Measured on Mg2Ni (P6222): formation enthalpy -36.3 kJ/mol, or -0.1254 eV/atom (calorimetry).", "Measured on Mg2Ni (P6222): formation enthalpy -39.7 kJ/mol (by calorimetry).", "Measured on Mg2Ni (P6222): volume 17.25 Å³/atom (diffraction)."], "structure": {"cell": {"a": 6.174, "c": 5.288}, "sites": [["Mg", "8h", 0.1763, 0.6763, 0], ["Ni", "4a", 0, 0, 0.25]], "relaxed_in": "r²SCAN", "before_relaxation": {"source": "a calculated one from the Alexandria database", "space_group": "I4/mcm", "cell": {"a": 6.224, "c": 5.33}, "sites": [["Mg", "8h", 0.1763, 0.6763, 0], ["Ni", "4a", 0, 0, 0.25]]}}, "notes_on_the_results": {"notes": ["Another structure of this formula, a measured one (COD 1008171) in space group P6_222, lies 4 meV per atom below the crystal, which counts as a tie, and has nearly the same volume.", "No lower state came from starting with parallel spins."]}, "run_times": {"relaxation_and_ground_state": ["The learned potential PET-OMat, first guess at the structure, which DFT may not use (6 atoms): 8 s on 4 vCPUs (AMD EPYC).", "r²SCAN single point, 5 runs (6 atoms): from 6 s (7×7×7 k-mesh, light settings) to 9 s (864 k-points) on 4 vCPUs (AMD EPYC), summing to 38 s.", "r²SCAN relaxation (6 atoms, 360 k-points, 4 steps): 11 s on 4 vCPUs (AMD EPYC).", "r²SCAN relaxation (6 atoms, 864 k-points, 4 steps): 8 s on 16 vCPUs (AMD EPYC).", "r²SCAN single point with band energies (6 atoms, 8×8×8 k-mesh, bands at 216 k-points): 14 s on 4 vCPUs (AMD EPYC).", "Together these used 6.9 vCPU-minutes."]}}